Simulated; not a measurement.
{"formula": "Pb2ZrTiO6", "space_group": "P4mm", "property": "surface energy and band edges", "of": {"face": "(1 1 0)", "terminations": ["Pb2O2, with ZrTiO4 at 2.00 Å beneath it as cut", "ZrTiO4, with Pb2O2 at 2.00 Å beneath it as cut"]}, "method": {"name": "r²SCAN on a slab, with HSE06 for the band edges that are marked so", "program": "dft", "known_error": "In our tests on ten faces, ionisation energies were on average 0.4 eV off in HSE06 and 0.8 in r²SCAN, and up to 1.1 and 1.7 too low (MgO), and seven faces' affinities 0.3 and 0.4 eV off on average, and up to 0.9 and 1.2; the surface energy is untested."}, "notes": ["The cut breaks 11.6 Pb–O (2.52 to 2.86 Å), 2.9 Ti–O (1.97 Å) and 2.9 Zr–O (2.10 Å) bonds per nm², besides 5.8 Pb–O (2.90 Å) contacts, for the two new faces together.", "The slab's two sides differ, so its energy and stress are their means, and any pair of numbers is in the order of the terminations.", "The slab is bare and stoichiometric. A learned potential (PET-OMat) chose its cut and starting positions, from which r²SCAN relaxed it, with its middle held. A reconstruction may have been missed.", "The remaining notes are on the crystal's structure and ground state.", "The gap in r²SCAN is typically 20 to 30% too narrow, by our tests.", "With spin–orbit coupling a gap in r²SCAN is usually too narrow, so it needn't be nearer the real one than the gap without."], "structure": {"cell": {"a": 5.646, "c": 4.324}, "sites": [["Pb", "2c", 0.5, 0, 0], ["Zr", "1a", 0, 0, 0.4384], ["Ti", "1b", 0.5, 0.5, 0.4486], ["O", "1a", 0, 0, 0.8948], ["O", "1b", 0.5, 0.5, 0.8516], ["O", "4d", 0.2584, 0.2584, 0.3537]], "relaxed_in": "r²SCAN", "starting_structure": "a calculated one from the Materials Project", "slab": {"atoms": 50, "thickness_A": 20.0, "surface_cell": {"a": 4.32, "b": 7.99, "gamma": 90.0}}}, "values": {"mean_surface_energy_J_per_m2": 0.9, "ionisation_energy_eV": [5.11, 5.29], "electron_affinity_eV": [2.31, 2.49], "ionisation_energy_hse06_eV": [5.46, 5.65], "electron_affinity_hse06_eV": [1.99, 2.18], "mean_tensile_surface_stress_averaged_over_directions_N_per_m": 1.7, "outer_atoms_move_out_from_slab_middle_A": [{"O": -0.05, "Pb": -0.09}, {"Ti": -0.17, "O": {"least": -0.19, "greatest": 0.07}, "Zr": -0.06}]}, "ground_state": {"method": "r²SCAN", "program": "dft", "energy_above_hull_meV_per_atom": 21, "magnetic_order": "none"}, "notes_on_the_results": {"notes": ["The values leave out spin–orbit coupling, which takes the crystal's gap from 2.80 to 2.62 eV, and can move both band edges.", "Another cut of this face gives 0.93 J/m²."]}, "run_times": {"this_property": ["The learned potential PET-OMat, first guess at the structure, which DFT may not use (10 atoms): 10 s on 4 vCPUs (AMD EPYC).", "The learned potential PET-OMat, screening and relaxations of candidate slabs, 5 runs (at most 128 atoms): from 59 s (1 face) to 7.1 min (12 faces) on 16 vCPUs, summing to 16 min.", "r²SCAN single point, 14 runs: from 13 s (30 atoms, 15 k-points, cell with vacuum) to 5.2 min (120 atoms, 35 k-points, cell with vacuum) on 16 vCPUs (AMD EPYC), summing to 19 min.", "r²SCAN single point, 8 runs: from 10 s (10 atoms, 105 k-points) to 40 s (30 atoms, 15 k-points, cell with vacuum) on 4 vCPUs, summing to 3.1 min.", "r²SCAN relaxation in a fixed cell, 5 runs (cell with vacuum): from 22 s (30 atoms, 12 k-points, 7 steps) to 3.2 min (140 atoms, 4 k-points, 11 steps) on 16 vCPUs (AMD EPYC), summing to 7.2 min.", "r²SCAN relaxation in a fixed cell (30 atoms, 12 k-points, cell with vacuum, 8 steps): 44 s on 4 vCPUs (AMD EPYC 9R05).", "r²SCAN single point with band energies, 3 runs (cell with vacuum): from 49 s (50 atoms, 15 k-points, bands at 26 k-points) to 4.3 min (140 atoms, 6 k-points, bands at 17 k-points) on 16 vCPUs (AMD EPYC), summing to 6.1 min.", "r²SCAN single point with band energies, 2 runs (10 atoms, bands at 1 k-point): 7 s (54 k-points) and 8 s (64 k-points) on 4 vCPUs (AMD EPYC).", "HSE06 single point with band energies (10 atoms, 64 k-points, bands at 2 k-points): 11 s on 16 vCPUs (AMD EPYC).", "HSE06 single point, 2 runs (30 atoms, 6 k-points, cell with vacuum): 3.7 to 3.9 min each on 16 vCPUs (AMD EPYC).", "Together these used 15 vCPU-hours.", "These runs were for 6 cuts of its faces together."]}}